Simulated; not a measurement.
{"formula": "Cu2Ga2SeS3", "space_group": "C2", "property": "core-level binding energy in X-ray photoemission", "of": {"line": "Ga 2p3/2"}, "method": {"name": "HSE06 without the valence electrons' spin–orbit coupling, with a core electron taken out of one atom in a supercell of 48 atoms, and the valence electrons relaxed (ΔSCF)", "program": "dft", "known_error": "In our tests without moments, this calculation in HSE06 put 15 measured lines of elements past Ti too low by 0.4 to 2.8 eV, so only differences between one element's crystals should be set against measurements."}, "notes": ["The hole leaves the supercell charged. The DFT code adds 0.27 eV for its periodic images, with the electrons' permittivity of 7.8 to 7.9 that it gives in r²SCAN.", "Counted from the valence band's top, an energy tells as much of that top as of the atom's charge, and a spectrum that is counted from the Fermi level would lie higher.", "The energies are the calculation's own, with no measured line to set their scale. In the supercell, the DFT code's search for a lower state of the electrons was off. Satellites, vibrations and surfaces are left out.", "The remaining notes are on the crystal's structure and ground state.", "r²SCAN puts Cu's and Ag's filled d levels too high, so such a compound's gap is typically 0.6 to 1.1 eV too narrow, and can close."], "values": {"binding_energy_from_the_valence_band_top_eV": 1114.29, "counted_from": "the valence band's top"}, "structure": {"cell": {"a": 11.926, "b": 5.38, "c": 5.397, "beta": 116.67}, "sites": [["Cu", "4c", 0.1324, 0, 0.8679], ["Ga", "4c", 0.1267, 0.4804, 0.3825], ["Se", "2a", 0, 0.7444, 0], ["S", "2b", 0, 0.2353, 0.5], ["S", "4c", 0.2498, 0.2355, 0.2522]], "relaxed_in": "r²SCAN", "starting_structure": "a calculated one from the Open Quantum Materials Database"}, "ground_state": {"method": "r²SCAN", "program": "dft", "energy_above_hull_meV_per_atom": 5, "magnetic_order": "none"}, "notes_on_the_results": {"notes": ["The same calculation in plain r²SCAN gives 1120.23 eV. Part of that difference is the core's own, and alike in all of the element's crystals."]}, "run_times": {"this_property": ["HSE06 single point (8 atoms, 48 k-points): 13 s on 16 vCPUs (AMD EPYC).", "r²SCAN DFPT permittivity and Born charges with their ground state (8 atoms, 200 k-points, 8×8×8 k-mesh for the density and further k-points of its own for the field's response): 62 s on 16 vCPUs (AMD EPYC).", "pydefect, image-charge correction: 1 s on 4 vCPUs (AMD EPYC).", "HSE06 ΔSCF core-level binding energy from a ground state and a spin-polarised core-hole run (48 atoms, 8 k-points): 40 min on 32 vCPUs (Intel Xeon).", "r²SCAN single point (8 atoms, 48 k-points): 5 s on 4 vCPUs (AMD EPYC).", "r²SCAN ΔSCF core-level binding energy from a ground state and a spin-polarised core-hole run (48 atoms, 8 k-points): 90 s on 16 vCPUs (AMD EPYC).", "Together these used 22 vCPU-hours."]}}